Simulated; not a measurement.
{"formula": "ZnSn2O5", "space_group": "Cmcm", "property": "point defect", "of": {"defect": "Al on Zn's site"}, "method": {"name": "HSE06 supercell at one k-point, with the atoms held where r²SCAN left them after a search in PBEsol, and corrected for its size", "program": "VASP 6.6.1, with our DFT code for the band gap and the permittivities, and pydefect 0.10.1 for the correction", "known_error": "Twenty donors' levels were 0.13 eV from measured ones on average, but the eight deeper than 0.1 eV were 0.3 off and the worst 1.2."}, "notes": ["Charges from +1 to −1 were calculated, in a supercell of 80 atoms whose images lie 10.3 Å apart. There, at one mean-value k-point, away from Γ, VASP relaxed ten defect structures with PBEsol, and then, with r²SCAN, the best at each charge that the defect held. A relaxation stops, often at its first step in the second functional, once it is predicted to gain under 4 meV more in the first or 8 meV in the second, and that gain is counted. One that runs out of steps may have up to 50 meV left. The size correction (after Kumagai and Oba) uses a static permittivity of 9.2 to 15.7 by axis.", "Only the nearest neighbours are listed, so longer bonds may be left out.", "The remaining notes are on the crystal's structure and ground state.", "The gap of an oxide of Zn, Cd, In or tetravalent Sn in r²SCAN is often half the real one."], "caution": "Some of these results are doubtful; see the notes after them.", "structure": {"cell": {"a": 3.937, "b": 10.326, "c": 10.28}, "sites": [["Zn", "4c", 0, 0.1823, 0.25], ["Sn", "8f", 0, 0.1368, 0.567], ["O", "4c", 0, 0.7752, 0.25], ["O", "8f", 0, 0.0513, 0.1135], ["O", "8f", 0, 0.3076, 0.06]], "relaxed_in": "r²SCAN", "starting_structure": "a calculated one from the Alexandria database"}, "values": {"host_band_gap_eV": 2.74, "stable_charges": [1, 0], "transition_levels": [{"charges": "+1/0", "above_valence_band_eV": 2.72, "below_conduction_band_eV": 0.02, "kind": "shallow donor"}]}, "ground_state": {"method": "r²SCAN", "program": "our DFT code", "energy_above_hull_meV_per_atom": 85, "magnetic_order": "none"}, "notes_on_the_results": {"notes": ["VASP then ran HSE06 on two of the defect's structures and on the perfect cell, with the atoms held. Those are the states that were stable in r²SCAN or might become so, and the hybrid hasn't tested any other charge. The valence-band top is the perfect cell's highest level, moved by r²SCAN's step from its k-point to the true top, and the gap of 2.7 eV is HSE06's by our DFT code. These values leave out spin–orbit coupling, which hardly changes the ground state's gap.", "As the Fermi level rises through the gap, the defect's charge goes from +1 to 0. (+1/0) is shallow: no deeper state of its electron was found, and a hydrogen-like model with a calculated band mass of 0.25 free-electron masses binds it by roughly 0.022 eV. No negative state was found to be stable in the gap.", "Counting from the valence-band top, the study from r²SCAN's energies, in the same gap, has (+1/0) shallow, about 0.022 eV from the conduction-band bottom by a hydrogen-like model.", "At a charge of +1, it has 6 O at 1.80 to 2.54 Å, where Zn had 6 O at 1.95 to 2.34 Å.", "In HSE06 some of the charge is in a band at a charge of 0, so that state is left out.", "At a charge of −1 the extra electrons spread widely from each of the search's usual starting structures that settled in PBEsol, whose conduction band lies too low. So four distorted starting structures were relaxed again at a k-point where that band lies 1.15 eV higher. None gave a settled structure with those electrons localised in the gap. A DX centre isn't ruled out.", "These further numbers aren't settled. A state at a charge of 0 isn't counted, since some of the charge is in a band. If it is counted, then by HSE06's own states, at +1 and 0, (+1/0) lies 0.53 eV inside the conduction band. The energy of so spread an electron depends on the cell. At its one k-point, the perfect crystal's lowest empty level lies 0.79 eV above the conduction-band bottom, and the electron gains up to 0.13 eV by exchange with itself.", "A shallow level's depth isn't the hybrid's own, since the model takes its mass and permittivity from the study in r²SCAN. HSE06 often makes so wide a gap too narrow, by a few tenths of an eV or, in the widest, by over 2 eV, so levels may lie further from one edge or both than is given, and one just inside the true gap may be missed."]}, "run_times": {"this_property": ["Our DFT code, r²SCAN single point (16 atoms, 48 k-points): 11 s on 4 vCPUs (Intel Xeon Platinum 8259CL).", "Our DFT code, HSE06 single point with band energies (16 atoms, 81 k-points, bands at 3 k-points): 83 s on 16 vCPUs (Intel Xeon).", "Our DFT code, r²SCAN single point with band energies (16 atoms, 96 k-points, bands at 4 k-points): 12 s on 4 vCPUs (Intel Xeon 6975P-C).", "Our DFT code, r²SCAN DFPT Γ-point phonons, permittivity and Born charges with their ground state (16 atoms, 80 k-points, further k-points of its own for the field's response): 6.0 min on 4 vCPUs (Intel Xeon Platinum 8488C).", "pydefect, finite-size charge corrections, 12 runs: 2 to 3 s each on 4 vCPUs (AMD EPYC), summing to 32 s.", "Its runs, timed or not, include those on the perfect crystal, and the semilocal search for the defect's structures."]}}